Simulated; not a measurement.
{"formula": "BiCuMo2O8", "space_group": "P1", "property": "Seebeck coefficient against doping and temperature", "of": {"carriers": "electrons"}, "method": {"name": "Boltzmann equation at a constant relaxation time, on HSE06's bands with spin–orbit coupling, as our own script fitted them to its levels and r²SCAN's", "program": "The DFT code and BoltzTraP2 26.3.1", "known_error": "In our tests on 16 doped crystals with gaps under 1 eV in r²SCAN, it missed 66 measured coefficients by 20 μV/K in the median, and nine in ten by under 70."}, "notes": ["BoltzTraP2 interpolated the bands from 448 k-points that symmetry leaves distinct, and misses further points near the edges by about 1 meV.", "Each mass is that of one parabolic band with as many electrons and the same conductivity or Seebeck coefficient.", "The values without an axis are for grains of all orientations side by side. In so low a symmetry the axes are the conductivity's principal ones, which are found anew at each doping and temperature.", "While one sign of carrier conducts, the coefficient depends on how the relaxation time changes with energy, and not on its length. The second set of values has scattering in proportion to the density of states, which in doped crystals missed measurements by more, nearly always falling short, and sometimes had the wrong sign.", "Doping only moves the Fermi level in the static crystal's bands, which is crude at 10²¹ per cm³. Phonon drag and polarons are left out, and whether the crystal can be so doped or so heated isn't calculated.", "The remaining notes are on the crystal's structure and ground state.", "r²SCAN binds monovalent Cu in oxides too weakly against divalent Cu and the metal, by about 0.1 eV for each Cu atom in our test against measurement. So it makes Cu₂O unstable against CuO and Cu, though the real one is stable.", "r²SCAN puts Cu's and Ag's filled d levels too high, so such a compound's gap is typically 0.8 to 1.5 eV too narrow, and can close."], "caution": "Some of these results are doubtful; see the notes after them.", "values": {"net_doping_per_cm3": [1e+18, 1e+19, 1e+20, 1e+21], "seebeck_coefficient_microvolt_per_K": {"300 K": [-652, -454, -264, -114], "600 K": [-754, -555, -358, -171], "900 K": [-789, -591, -393, -196]}, "seebeck_coefficient_with_scattering_by_density_of_states_microvolt_per_K": {"300 K": [-564, -366, -179, -38], "600 K": [-676, -478, -283, -111], "900 K": [-740, -542, -345, -161]}, "seebeck_coefficient_by_axis_microvolt_per_K": {"best conducting": {"300 K": [-636, -438, -248, -116], "600 K": [-752, -554, -358, -177], "900 K": [-794, -597, -399, -202]}, "second": {"300 K": [-663, -465, -274, -106], "600 K": [-747, -549, -351, -158], "900 K": [-777, -579, -381, -184]}, "third": {"300 K": [-704, -506, -313, -138], "600 K": [-781, -582, -384, -187], "900 K": [-802, -606, -408, -207]}}, "conductivity_over_relaxation_time_1e18_per_ohm_m_s": {"300 K": [0.02, 0.2, 2.0, 17], "600 K": [0.015, 0.15, 1.5, 13], "900 K": [0.012, 0.12, 1.1, 10]}, "conductivity_over_relaxation_time_by_axis_1e18_per_ohm_m_s": {"best conducting": {"300 K": [0.032, 0.32, 3.1, 24], "600 K": [0.021, 0.21, 2.1, 19], "900 K": [0.017, 0.17, 1.6, 15]}, "second": {"300 K": [0.024, 0.24, 2.4, 20], "600 K": [0.018, 0.18, 1.8, 15], "900 K": [0.013, 0.13, 1.3, 12]}, "third": {"300 K": [0.0052, 0.052, 0.54, 6.3], "600 K": [0.0053, 0.053, 0.53, 5.2], "900 K": [0.0045, 0.045, 0.45, 4.2]}}, "undoped_seebeck_coefficient_microvolt_per_K": {"900 K": -514}, "undoped_seebeck_coefficient_with_scattering_by_density_of_states_microvolt_per_K": {"900 K": -581}, "undoped_seebeck_coefficient_by_axis_microvolt_per_K": {"best conducting": {"900 K": -476}, "second": {"900 K": -823}, "third": {"900 K": -87}}, "undoped_conductivity_over_relaxation_time_1e18_per_ohm_m_s": {"900 K": 0.00054}, "undoped_conductivity_over_relaxation_time_by_axis_1e18_per_ohm_m_s": {"best conducting": {"900 K": 0.0008}, "second": {"900 K": 0.00052}, "third": {"900 K": 0.00031}}, "undoped_carriers_of_each_sign_per_cm3": {"900 K": 3.5e+16}, "fermi_level_above_the_conduction_band_bottom_eV": {"300 K": [-0.13, -0.07, 0.0, 0.09], "600 K": [-0.32, -0.21, -0.08, 0.05], "900 K": [-0.55, -0.37, -0.19, 0.0]}, "conductivity_mass_in_electron_masses": {"300 K": [1.4, 1.4, 1.4, 1.7], "600 K": [1.9, 1.9, 1.9, 2.2], "900 K": [2.4, 2.4, 2.5, 2.7]}, "seebeck_mass_in_electron_masses": {"300 K": [3.4, 3.4, 3.5, 4.2], "600 K": [3.7, 3.7, 3.8, 3.7], "900 K": [3.3, 3.3, 3.3, 3.1]}, "highest_power_factor_over_relaxation_time_1e10_W_per_m_K2_s": {"300 K": 22, "600 K": 38, "900 K": 40}, "doping_at_that_power_factor_per_cm3": {"300 K": 8e+20, "600 K": 9e+20, "900 K": 1e+21}, "seebeck_coefficient_at_that_power_factor_microvolt_per_K": {"300 K": -124, "600 K": -177, "900 K": -196}, "gap_of_these_bands_eV": 1.65}, "structure": {"cell": {"a": 4.985, "b": 6.056, "c": 6.143, "alpha": 110.06, "beta": 92.56, "gamma": 112.6}, "sites": [["Bi", "1a", 0, 0, 0], ["Cu", "1a", 0.4731, 0.9831, 0.4766], ["Mo", "1a", 0.2372, 0.4673, 0.6696], ["Mo", "1a", 0.7626, 0.5329, 0.3332], ["O", "1a", -0.0066, 0.2525, 0.7798], ["O", "1a", 0.0201, 0.753, 0.2311], ["O", "1a", 0.0374, 0.6939, 0.6668], ["O", "1a", 0.4496, 0.2918, 0.5222], ["O", "1a", 0.4982, 0.7246, 0.9261], ["O", "1a", 0.5091, 0.2792, 0.0737], ["O", "1a", 0.5495, 0.7091, 0.4764], ["O", "1a", 0.961, 0.3069, 0.3402]], "relaxed_in": "r²SCAN", "starting_structure": "a calculated one from the Alexandria database"}, "ground_state": {"method": "r²SCAN", "program": "dft", "energy_above_hull_meV_per_atom": 14, "magnetic_order": "none"}, "notes_on_the_results": {"notes": ["The bands are r²SCAN's, corrected by a fit to HSE06's own levels at 49 k-points. Near the edges the fit misses a point that is left out of it by about 3 meV, on average.", "The bands have a gap of 1.65 eV, against a gap of 0.88 eV in r²SCAN with spin–orbit coupling.", "Within 0.3 eV of their bottom, the conduction bands have minima at the zone-boundary point k = (0.5, −0.5, 0) (one valley), at the zone-boundary point k = (0.5, 0, −0.5) (one valley, 0.04 eV higher), at a point near k = (0.01, −0.17, 0.38) (2 valleys, in one spin–orbit branch, 0.09 eV higher) and at a point near k = (0.15, −0.19, 0.28) (2 valleys, in one spin–orbit branch, 0.10 eV higher). Here k is in the reciprocal axes of the conventional cell. Valleys with a barrier of under 15 meV between them count as one. Where the coupling parts the spins, a valley that is named for a point may lie beside it.", "The undoped values hang on the gap, and the coefficient above all on the assumption that electrons and holes have the same relaxation time. At 900 K they hold only for a perfect crystal, since a real one's defects can outnumber so few carriers. At 900 K the coefficient can be tens of μV/K off, since the sums count no state over 18 kT from the Fermi level. At 300 and 600 K the gap is too wide for the sums to give them.", "The highest power factor is sought among the dopings of 10¹⁷ to 10²¹ per cm³ that give the coefficient the carriers' own sign, and leave the Fermi level within 0.5 eV of the gap. At 900 K it is still rising at one of those limits."]}, "run_times": {"this_property": ["r²SCAN+SOC single point with band energies, 8 runs (12 atoms, 120 k-points): from 17 s (bands at 14 k-points) to 80 s (bands at 99 k-points) on 16 vCPUs, summing to 6.0 min.", "Gaussian-process model of a hybrid's correction to the bands, 3 runs: 3 to 4 s each on 4 vCPUs (AMD EPYC), summing to 11 s.", "HSE06+SOC single point with band energies, 2 runs (12 atoms, 36 k-points, light settings): 1.8 min (bands at 12 k-points) and 3.4 min (bands at 18 k-points) on 16 vCPUs (Intel Xeon).", "BoltzTraP2, band interpolation and Boltzmann transport (12 atoms, 18 bands, 448 irreducible k-points): 13 s on 4 vCPUs (AMD EPYC).", "BoltzTraP2, band interpolation and search for valleys (12 atoms, 18 bands, 448 irreducible k-points): 6 s on 4 vCPUs (AMD EPYC).", "Together these used 3.0 vCPU-hours."]}}